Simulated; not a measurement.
{"formula": "Mg3(BO3)2", "space_group": "Pnnm", "property": "quasiparticle band gap", "method": {"name": "G₀W₀ from r²SCAN, without phonons or spin–orbit coupling", "program": "dft", "known_error": "In our tests on 11 crystals to which it gave over 7 eV, G₀W₀ from r²SCAN missed the measured band gap by 0.45 eV on average and by up to 0.9, and was too wide in all five oxides and too narrow in three of four fluorides."}, "notes": ["Excitons absorb light below this gap: by some tens of meV in a covalent semiconductor, by up to several tenths of an eV in an oxide, and by 1 to 4 eV where molecular ions or separate groups, such as NO₂⁻ or VO₄³⁻, hold them.", "The DFT code gives the quasiparticle levels, and our own scripts extrapolate them in plane waves and k-points and interpolate them onto a denser mesh of k-points.", "Coordinates of k are in the reciprocal axes of the conventional cell."], "values": {"band_gap_eV": 8.93, "gap_type": "indirect", "valence_top_at": "near k = (0.43, 0, 0)", "conduction_bottom_at": "Γ", "least_direct_gap_eV": 9.3, "least_direct_gap_at": "Γ", "numerical_error_eV": 0.1, "quasiparticle_weight_at_valence_top": 0.81, "quasiparticle_weight_at_conduction_bottom": 0.87, "gap_between_the_same_states_in_r²SCAN_eV": 6.19, "gap_between_the_same_states_with_bare_exchange_eV": 16.2}, "structure": {"cell": {"a": 4.499, "b": 5.39, "c": 8.411}, "sites": [["Mg", "2a", 0, 0, 0], ["Mg", "4f", 0, 0.5, 0.1867], ["B", "4g", 0.4539, 0.2555, 0], ["O", "4g", 0.2508, 0.6793, 0], ["O", "8h", 0.2019, 0.7044, 0.3609]], "relaxed_in": "r²SCAN", "starting_structure": "a measured one from the Crystallography Open Database"}, "ground_state": {"method": "r²SCAN", "program": "dft", "energy_above_hull_meV_per_atom": 0, "band_gap_eV": 6.19, "magnetic_order": "none"}, "notes_on_the_results": {"notes": ["On 32 k-points, with the screening and the empty bands cut off at 100 eV, G₀W₀'s gap is an unconverged 8.29 eV. Extrapolating the mesh, from 16 and 32 points, changes that by −0.01 eV. Extrapolating the basis, by runs with harder PAW files and cutoffs of up to 260 eV on a coarser mesh, and by a remainder that is fitted to higher cutoffs in small cells, changes it by +0.66 eV. An edge lies between the mesh's points, where the correction is interpolated. The numerical error is about ±0.10 eV, mostly from the basis.", "Leaving out phonons usually makes so wide a gap wider than the real one, but G₀W₀ itself can fall short here, and the two errors then partly cancel: against measured gaps with the phonons' narrowing removed, G₀W₀ from r²SCAN was 0.3 eV too narrow in MgO and 0.9 in LiF."]}, "run_times": {"this_property": ["G₀W₀@r²SCAN quasiparticle energies with their ground state, 4 runs (22 atoms): from 10 s (4 k-points, 535 bands, 100 eV screening cutoff) to 28 s (4 k-points, 1,054 bands, 165 eV screening cutoff) on 4 vCPUs (AMD EPYC), summing to 82 s.", "G₀W₀@r²SCAN quasiparticle energies with their ground state, 2 runs (22 atoms): 18 s (32 k-points, 535 bands, 100 eV screening cutoff) and 29 s (4 k-points, 2,014 bands, 260 eV screening cutoff) on 16 vCPUs (AMD EPYC).", "r²SCAN single point with band energies (22 atoms, 48 k-points, bands at 8 k-points): 9 s on 4 vCPUs (AMD EPYC).", "Together these used 19 vCPU-minutes."]}}